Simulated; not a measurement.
{"formula": "Ca4Al6O12Te", "space_group": "I-43m", "property": "phonon spectrum", "method": {"name": "harmonic phonons by finite displacements in r²SCAN", "program": "The DFT code for the forces and phonopy 4.13 for the interpolation, with our own scripts for the force constants and sums", "known_error": "In our tests of r²SCAN on insulators without moments, the highest optical frequency at Γ, without any longitudinal shift, was typically 1.3% from the measured one (91 crystals) and the entropy at 298 K 1.2% (62), with nine in ten within about 6 and 4%, but one soft polar mode was 30% too low."}, "notes": ["The force constants are from frozen waves at 3 distinct wavevectors, on a superlattice that is at least 15 Å across.", "The LO–TO splitting is from Born charges and ε∞ found by perturbation theory with r²SCAN.", "The sums over the modes are given whether or not the crystal survives to each temperature, and leave out anharmonicity and thermal expansion.", "An instability between the calculated wavevectors could be missed, as could a weak one to a uniform strain.", "The Debye temperature is that of a Debye spectrum with the same mean frequency, and can lie far from the usual one, which rests on the sound waves.", "The dispersion's lines are in the reciprocal axes of the conventional cell, and run from Γ up to the wave that doubles the primitive cell. A point with * is interpolated, which is least sure for the lowest branches, and can make a real mode imaginary. At ζ = 0 the longitudinal modes have their shift for that direction.", "The values leave out spin–orbit coupling.", "The remaining notes are on the crystal's structure and ground state.", "The gap in r²SCAN is typically 20 to 30% too narrow, by our tests.", "With spin–orbit coupling a gap in r²SCAN is usually too narrow, so it needn't be nearer the real one than the gap without."], "values": {"has_imaginary_modes": false, "highest_frequency_cm-1": 929, "optical_frequencies_at_gamma_cm-1": [48, 48, 48, 73, 73, 73, 101, 101, 101, 143, 180, 180, 180, 185, 189, 189, 195, 195, 195, 234, 234, 234, 246, 278, 278, 288, 288, 288, 306, 306, 306, 406, 406, 406, 408, 408, 408, 431, 431, 431, 472, 472, 484, 536, 536, 536, 538, 538, 646, 646, 646, 693, 693, 693, 812, 844, 844, 844, 869, 869, 869, 890, 890, 914, 914, 914], "frequencies_at_zone_boundary_cm-1": {"N": [23, 52, 54, 57, 63, 89, 100, 101, 115, 125, 138, 147, 154, 156, 164, 169, 170, 173, 180, 186, 201, 206, 207, 233, 253, 261, 279, 281, 284, 284, 296, 318, 330, 340, 346, 355, 388, 396, 397, 408, 435, 438, 445, 475, 486, 493, 507, 522, 567, 585, 603, 623, 633, 638, 664, 697, 719, 826, 831, 843, 868, 869, 870, 880, 895, 906, 910, 919, 929], "H": [48, 48, 48, 107, 107, 107, 116, 116, 135, 135, 135, 156, 156, 156, 158, 158, 158, 180, 180, 180, 205, 222, 222, 222, 263, 263, 274, 274, 274, 309, 309, 309, 348, 348, 350, 350, 350, 352, 401, 401, 401, 440, 440, 440, 495, 495, 508, 595, 595, 595, 615, 615, 615, 624, 682, 682, 682, 842, 842, 842, 863, 869, 869, 869, 897, 897, 924, 924, 924]}, "dispersion_cm-1": {"(ζ, 0, 0)": {"ζ = 0": [0, 0, 0, 48, 48, 48, 73, 73, 83, 101, 101, 111, 143, 180, 180, 183, 185, 189, 189, 195, 195, 195, 234, 234, 246, 251, 278, 278, 288, 288, 288, 306, 306, 306, 406, 406, 408, 408, 408, 431, 431, 431, 452, 472, 472, 484, 536, 536, 536, 538, 538, 646, 646, 658, 693, 693, 705, 812, 844, 844, 869, 869, 869, 890, 890, 914, 914, 914, 914], "ζ = 1/2*": [50, 50, 55, 79, 79, 79, 97, 97, 104, 114, 126, 126, 151, 165, 169, 173, 173, 181, 192, 192, 197, 208, 221, 221, 239, 253, 275, 280, 280, 300, 309, 321, 321, 326, 359, 359, 388, 406, 413, 413, 415, 438, 438, 448, 491, 498, 500, 564, 564, 566, 592, 630, 630, 644, 690, 690, 697, 823, 843, 843, 869, 869, 869, 876, 890, 910, 919, 919, 921], "ζ = 1": [48, 48, 48, 107, 107, 107, 116, 116, 135, 135, 135, 156, 156, 156, 158, 158, 158, 180, 180, 180, 205, 222, 222, 222, 263, 263, 274, 274, 274, 309, 309, 309, 348, 348, 350, 350, 350, 352, 401, 401, 401, 440, 440, 440, 495, 495, 508, 595, 595, 595, 615, 615, 615, 624, 682, 682, 682, 842, 842, 842, 863, 869, 869, 869, 897, 897, 924, 924, 924]}, "(ζ, ζ, 0)": {"ζ = 0": [0, 0, 0, 48, 48, 48, 73, 73, 83, 101, 101, 111, 143, 180, 180, 183, 185, 189, 189, 195, 195, 195, 234, 234, 246, 251, 278, 278, 288, 288, 288, 306, 306, 306, 406, 406, 408, 408, 408, 431, 431, 431, 452, 472, 472, 484, 536, 536, 536, 538, 538, 646, 646, 658, 693, 693, 705, 812, 844, 844, 869, 869, 869, 890, 890, 914, 914, 914, 914], "ζ = 1/4*": [35, 39, 49, 55, 61, 79, 85, 90, 97, 101, 107, 120, 157, 161, 171, 174, 179, 186, 188, 192, 198, 217, 221, 233, 234, 252, 274, 285, 287, 288, 292, 313, 316, 319, 373, 381, 399, 403, 409, 418, 435, 439, 443, 474, 480, 490, 512, 525, 551, 565, 576, 638, 640, 648, 680, 694, 713, 817, 840, 844, 868, 869, 869, 885, 893, 910, 912, 916, 922], "ζ = 1/2": [23, 52, 54, 57, 63, 89, 100, 101, 115, 125, 138, 147, 154, 156, 164, 169, 170, 173, 180, 186, 201, 206, 207, 233, 253, 261, 279, 281, 284, 284, 296, 318, 330, 340, 346, 355, 388, 396, 397, 408, 435, 438, 445, 475, 486, 493, 507, 522, 567, 585, 603, 623, 633, 638, 664, 697, 719, 826, 831, 843, 868, 869, 870, 880, 895, 906, 910, 919, 929]}, "(ζ, ζ, ζ)": {"ζ = 0": [0, 0, 0, 48, 48, 48, 73, 73, 83, 101, 101, 111, 143, 180, 180, 183, 185, 189, 189, 195, 195, 195, 234, 234, 246, 251, 278, 278, 288, 288, 288, 306, 306, 306, 406, 406, 408, 408, 408, 431, 431, 431, 452, 472, 472, 484, 536, 536, 536, 538, 538, 646, 646, 658, 693, 693, 705, 812, 844, 844, 869, 869, 869, 890, 890, 914, 914, 914, 914], "ζ = 1/2*": [47, 47, 50, 50, 50, 111, 111, 111, 131, 131, 131, 144, 144, 144, 144, 144, 165, 187, 188, 188, 188, 216, 216, 216, 266, 266, 266, 283, 283, 300, 309, 309, 309, 355, 355, 355, 389, 389, 389, 389, 441, 441, 472, 472, 472, 505, 505, 505, 584, 584, 584, 637, 637, 637, 663, 663, 746, 830, 830, 830, 866, 872, 872, 895, 895, 895, 918, 918, 918], "ζ = 1": [48, 48, 48, 107, 107, 107, 116, 116, 135, 135, 135, 156, 156, 156, 158, 158, 158, 180, 180, 180, 205, 222, 222, 222, 263, 263, 274, 274, 274, 309, 309, 309, 348, 348, 350, 350, 350, 352, 401, 401, 401, 440, 440, 440, 495, 495, 508, 595, 595, 595, 615, 615, 615, 624, 682, 682, 682, 842, 842, 842, 863, 869, 869, 869, 897, 897, 924, 924, 924]}}, "density_of_states": {"bin_width_cm-1": 50, "percent_of_modes": [3, 7, 8, 12, 5, 9, 6, 5, 7, 4, 2, 4, 5, 3, 1, 0, 4, 7, 6]}, "mean_frequency_cm-1": 414, "mean_frequency_by_element_cm-1": {"Ca": 197, "Al": 494, "O": 474, "Te": 77}, "debye_temperature_of_the_mean_frequency_K": 794, "widest_gap_cm-1": 66, "branch_groups": [{"branches": 57, "range_cm-1": [0, 746], "kinetic_energy_percent": {"O": 47, "Al": 27, "Ca": 21}}, {"branches": 3, "range_cm-1": [812, 844], "kinetic_energy_percent": {"O": 74, "Al": 26}}, {"branches": 9, "range_cm-1": [863, 929], "kinetic_energy_percent": {"O": 78, "Al": 22}}], "zero_point_energy_meV_per_atom": 77.0, "vibrational_free_energy_meV_per_atom": {"50 K": 77, "100 K": 75, "200 K": 65, "298 K": 48, "600 K": -36, "1000 K": -201}, "vibrational_entropy_J_per_K_mol_atoms": {"50 K": 1.9, "100 K": 5.6, "200 K": 13.0, "298 K": 19.3, "600 K": 33.5, "1000 K": 45.4}, "isochoric_heat_capacity_J_per_K_mol_atoms": {"50 K": 3.3, "100 K": 7.7, "200 K": 13.9, "298 K": 17.7, "600 K": 22.4, "1000 K": 23.9}, "isochoric_specific_heat_at_298_K_J_per_g_K": 0.633, "mean_on_site_force_constant_N_per_m": {"Ca": 117, "Al": 482, "O": 287, "Te": 61}, "rms_displacement_along_one_axis_at_298_K_Å": {"Ca": 0.119, "Al": 0.084, "O": 0.116, "Te": 0.138}, "rms_displacement_along_one_axis_at_0_K_Å": {"Ca": 0.055, "Al": 0.045, "O": 0.062, "Te": 0.047}}, "structure": {"cell": {"a": 9.161}, "sites": [["Ca", "8c", 0.1968, 0.1968, 0.1968], ["Al", "12d", 0.25, 0.5, 0], ["O", "24g", 0.1504, 0.1504, 0.4371], ["Te", "2a", 0, 0, 0]], "relaxed_in": "r²SCAN", "starting_structure": "a calculated one from the Materials Project"}, "ground_state": {"method": "r²SCAN", "program": "dft", "energy_above_hull_meV_per_atom": 0, "magnetic_order": "none"}, "notes_on_the_results": {"notes": ["The optical frequencies at Γ are without the shift of the longitudinal modes, which takes none above the highest.", "The zone's boundary is listed only where a wave doubles the cell. The softest mode there has 54% of its kinetic energy on Te, 23% on Ca and 17% on O. Te moves furthest."]}, "run_times": {"this_property": ["r²SCAN single point, 9 runs (23 atoms, 32 k-points): 16 to 35 s each on 4 vCPUs (AMD EPYC), summing to 3.4 min.", "r²SCAN single point, 24 runs (46 atoms, 16 k-points): 14 to 23 s each on 16 vCPUs (AMD EPYC), summing to 7.4 min.", "r²SCAN DFPT permittivity and Born charges with their ground state (23 atoms, 3×3×3 k-mesh, further k-points of its own for the field's response): 16 s on 16 vCPUs (AMD EPYC).", "phonopy, phonon spectrum and thermal properties from given force constants (23 atoms): 4 s on 4 vCPUs (AMD EPYC).", "phonopy, phonon density of states from given force constants (23 atoms): 3 s on 4 vCPUs (AMD EPYC).", "phonopy, phonon dispersion from given force constants (23 atoms): 3 s on 4 vCPUs (AMD EPYC).", "Together these used 2.3 vCPU-hours."]}}